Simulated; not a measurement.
{"formula": "TmZn", "space_group": "Pm-3m", "property": "the elastic constants, and the bulk, shear and Young's moduli", "method": {"name": "small strains, starting from the crystal as relaxed in optB88-vdW", "program": "VASP 6.6.1", "run_in": "optB88-vdW", "as_run": ["VASP strained the relaxed crystal, in optB88-vdW."], "in_general": "The cell is strained slightly along each independent direction, its atoms are relaxed, and the elastic constants are read from the stresses, in the ground state's own method and magnetic order. The moduli are Hill's means for a dense polycrystal at 0 K. They say how a perfect crystal gives at first, and nothing of when it yields or breaks. Our DFT code, VASP or ABINIT gives the forces and stresses, and our own scripts fit the constants to them. Outside our DFT code they also relax the atoms, and they correct VASP's stress for its cutoff.", "caveats": ["Our PAW files hold the 4f electrons of Tm in the core, as those of a trivalent ion, so its 4f moments and levels are left out unless a method treats that shell by name."]}, "notes": ["VASP strained the relaxed crystal, in optB88-vdW."], "values": {"bulk_modulus_in_GPa": 68, "shear_modulus_in_GPa": 33, "Young's_modulus_in_GPa": 86}, "structure": {"cell": {"a": 3.5}, "sites": [["Tm", "1a", 0, 0, 0], ["Zn", "1b", 0.5, 0.5, 0.5]], "relaxed_in": "optB88-vdW", "starting_structure": "a measured one from the Crystallography Open Database"}, "notes_on_the_results": {"notes": ["Elastic constants in GPa (atoms relaxed under strains of about 2%): C₁₁ = 96.2, C₁₂ = 54.2, C₄₄ = 45.3.", "A polycrystal, by Hill's mean: bulk modulus 68.2 GPa, shear modulus 33.3 GPa, Young's modulus 85.8 GPa, Poisson's ratio 0.29."]}, "run_times": {"this_calculation": ["The learned potential PET-OMat, finite-difference Hessian to precondition DFT's relaxation, 2 runs (2 atoms): 1 s each on 4 vCPUs (Intel Xeon).", "VASP, optB88-vdW relaxation in a fixed cell for the elastic constants, 2 runs (2 atoms, 23×23×23 k-mesh, 1 step): 1.7 to 2.2 min each on 16 vCPUs.", "Together these used 63 vCPU-minutes."]}}